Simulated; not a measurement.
{"formula": "Mn4Cr3Se8", "space_group": "R-3m", "property": "electric field gradients and quadrupole couplings", "method": {"name": "r²SCAN", "program": "dft", "known_error": "In our tests on 74 crystals, none a known magnet or with a U, 83 quadrupole couplings lay typically 10% from the measured ones, but small ones can be far off, and in four salts with nearly degenerate d orbitals Fe's Mössbauer splittings were mostly 1.6 to 3 times too large."}, "notes": ["The gradients are for atoms at rest. Vzz is the tensor's principal value of largest size. A coupling is the size of eQVzz/h, for the isotope's tabulated quadrupole moment Q (Stone, IAEA, INDC(NDS)-0833, 2021). A site's number counts its element's sites in the structure's order.", "The gradients are those of the magnetic state, whose order, uneven filling of the orbitals or slight distortion can give a site a gradient or an asymmetry that the structure's symmetry forbids. Where it makes a site's atoms differ, the largest is given. An NQR line leaves out the hyperfine field of that order, which would split it.", "The remaining notes are on the crystal's structure and ground state.", "Without a U, r²SCAN can turn an insulating sulfide or selenide with moments into a metal, as r²SCAN did GaV₄S₈ in our tests, though most such metals had no gap in HSE06 either.", "r²SCAN can give a metal moments that are too large, or that the real one lacks, and can choose the wrong order.", "r²SCAN puts the magnetic metals Cr, Fe and Co too low in energy beside many of their compounds, so this crystal's energy above the hull may be too high."], "caution": "Some of these results are doubtful; see the notes after them.", "structure": {"cell": {"a": 7.516, "c": 19.537}, "sites": [["Mn", "3a", 0, 0, 0], ["Mn", "3b", 0, 0, 0.5], ["Mn", "6c", 0, 0, 0.3591], ["Cr", "9d", 0.5, 0, 0.5], ["Se", "6c", 0, 0, 0.2334], ["Se", "18h", 0.1611, 0.8389, 0.0881]], "relaxed_in": "r²SCAN", "starting_structure": "a calculated one from the Alexandria database"}, "values": {"sites": {"Mn1": {"Vzz_1e21_V_per_m2": -0.55, "asymmetry": 0.0, "Vzz_axis": "along c", "isotope": "55Mn", "quadrupole_coupling_size_MHz": 4.43, "highest_NQR_line_MHz": 1.33}, "Mn2": {"Vzz_1e21_V_per_m2": -1.47, "asymmetry": 0.0, "Vzz_axis": "along c (towards a neighbouring Mn)", "isotope": "55Mn", "quadrupole_coupling_size_MHz": 11.8, "highest_NQR_line_MHz": 3.53}, "Mn3": {"Vzz_1e21_V_per_m2": -4.84, "asymmetry": 0.0, "Vzz_axis": "along c (towards a neighbouring Se)", "isotope": "55Mn", "quadrupole_coupling_size_MHz": 38.6, "highest_NQR_line_MHz": 11.6}, "Cr": {"Vzz_1e21_V_per_m2": -1.44, "asymmetry": 0.05, "isotope": "53Cr", "quadrupole_coupling_size_MHz": 5.22, "highest_NQR_line_MHz": 2.61}, "Se1": {"Vzz_1e21_V_per_m2": 3.16, "asymmetry": 0.0}, "Se2": {"Vzz_1e21_V_per_m2": 5.46, "asymmetry": 0.43}}}, "ground_state": {"method": "r²SCAN", "program": "dft", "energy_above_hull_meV_per_atom": 76, "magnetic_order": "ferrimagnetic", "kind_of_order_is_decided_in_this_method": false}, "notes_on_the_results": {"notes": ["By Löwdin's projections, Mn1's d orbitals hold 5.33 electrons, and dxy + dx²−y² − (dxz + dyz)/2 − dz² is +0.01, with z along the axis of Vzz; Mn2's d orbitals hold 5.41 electrons, and dxy + dx²−y² − (dxz + dyz)/2 − dz² is −0.05, with z along the axis of Vzz; Mn3's d orbitals hold 5.38 electrons, and dxy + dx²−y² − (dxz + dyz)/2 − dz² is −0.07, with z along the axis of Vzz. These counts move charge from anions to cations, so they compare only between sites with like neighbours, and to about 0.03 electron. A positive imbalance makes Vzz more positive, but uneven p orbitals, which aren't counted, often outweigh it.", "At Cr, Se1 and Se2, a coarser mesh of k-points may change the gradient by up to a quarter, or by 0.04 × 10²¹ V/m² where it is small.", "The remaining notes are on the crystal's structure and ground state.", "The magnetic order is undecided, since the lowest states are too close to rank with confidence.", "The Mn ions lie on a symmetry axis and, by a rough count from the net moment, may have their d level partly filled, and no run started from a Jahn–Teller distortion that alternates from ion to ion. So r²SCAN could have missed a gap that needs such a distortion, or an order of the orbitals or charges."]}, "run_times": {"this_property": ["r²SCAN single point with electric field gradients, 2 runs (15 atoms, spin-polarised): 64 s (7×7×7 k-mesh) and 2.9 min (9×9×9 k-mesh) on 16 vCPUs (Intel Xeon).", "r²SCAN single point (15 atoms, 400 k-points, spin-polarised): 1.9 min on 16 vCPUs (Intel Xeon).", "Together these used 94 vCPU-minutes."]}}